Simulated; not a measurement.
{"formula": "La3Ir2Pt2Ge4", "space_group": "Immm", "property": "Mössbauer parameters", "of": {"nucleus": "193Ir"}, "method": {"name": "r²SCAN", "program": "dft", "known_error": "These runs use's own PAW data, which differ from the ground state's."}, "notes": ["Spin–orbit coupling is left out, which can move the gradients at and beside Ir and Pt. In our tests it moved some heavy elements' by next to nothing, and Bi's in Bi₂Se₃ by over half.", "Where the asymmetry is near 1, the signs and Vzz's axis say little."], "structure": {"cell": {"a": 4.194, "b": 4.314, "c": 25.332}, "sites": [["La", "2a", 0, 0, 0], ["La", "4j", 0.5, 0, 0.3532], ["Ir", "4i", 0, 0, 0.2498], ["Pt", "4j", 0.5, 0, 0.0992], ["Ge", "4i", 0, 0, 0.4503], ["Ge", "4j", 0.5, 0, 0.1981]], "relaxed_in": "r²SCAN", "starting_structure": "a calculated one from the Open Quantum Materials Database"}, "values": {"sites": {"Ir": {"isomer_shift_mm_per_s": -0.47, "quadrupole_splitting_mm_per_s": 0.48, "Vzz_1e21_V_per_m2": 2.69, "asymmetry": 0.97}}}, "ground_state": {"method": "r²SCAN", "program": "dft", "energy_above_hull_meV_per_atom": 0, "magnetic_order": "none"}, "notes_on_the_results": {"notes": ["The parameters are for atoms at rest. Velocities are for the γ ray of 73 keV. The splitting has the sign of eQVzz, for the ground level's tabulated quadrupole moment Q of +751 mb (Stone, IAEA, INDC(NDS)-0833, 2021).", "At Ir the asymmetry is so near 1 that the quadrupole splitting and Vzz have no sign.", "By Löwdin's projections in the DFT code, Ir's d orbitals hold 8.07 electrons, and dxy + dx²−y² − (dxz + dyz)/2 − dz² is +0.09, with z along the axis of Vzz. These counts move charge from anions to cations, so they compare only between sites with like neighbours, and to about 0.03 electron. A positive imbalance makes Vzz more positive, but uneven p orbitals, which aren't counted, often outweigh it.", "The isomer shift is against Ir metal, from the density at the nucleus by a straight line that is fitted to the measured shifts of 7 sites. So few sites make the known error itself unsure, and five of them are complex ions, which we calculated in salts of our own choice."]}, "run_times": {"this_property": ["r²SCAN single point with electric field gradients (11 atoms, 880 k-points): 2.7 min on 4 vCPUs (Intel Xeon).", "r²SCAN single point with electric field gradients on a coarser k-mesh as a check (11 atoms, 400 k-points): 84 s on 4 vCPUs (Intel Xeon).", "r²SCAN single point (11 atoms, 400 k-points): 54 s on 4 vCPUs (AMD EPYC).", "Together these used 20 vCPU-minutes."]}}